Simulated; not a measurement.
{"formula": "Cs2KTl3F6", "space_group": "C2/m", "property": "relaxed structure and formation energy", "method": {"name": "r²SCAN", "program": "our DFT code", "known_error": "On oxides and halides in our tests, it missed measured formation enthalpies by 0.07 eV per atom and volumes by 1% on average. Its competing phases and elements may have used any of our builds. Put on one zero, their energies agreed within 0.13 meV per atom in nine of ten, but about one magnetic run in fifty ended in another state."}, "notes": ["A learned potential took the relaxation's first steps, and DFT finished it. No distortion of lower symmetry was looked for, except any that an order of spins or orbitals brings, so the crystal may be unstable against one.", "The values with spin–orbit coupling rest on a further run, with no atom moved. All the others leave it out. In our tests on six compounds, our DFT code and VASP differed by 0.01 eV per atom on average in the coupling's effect on the formation energy.", "The hull is built from a list of measured and predicted phases of these elements, in the same method. Most of those were relaxed by a learned potential and then loosely by DFT, which in a few left the potential's cell as it was.", "Without spin–orbit coupling, which lowers free atoms of Tl, Pb, Bi and Po, the cohesive energy is too high.", "A label such as Tl1 counts that element's sites, in the structure's order.", "The formation energy is relative to bcc Cs, bcc K, hcp Tl and F₂ molecules.", "Our list of phases has no other structure of this formula, so none was compared.", "Without spin–orbit coupling, the gap in r²SCAN of a halide of Tl or Pb is typically about 10% too narrow.", "With spin–orbit coupling a gap in r²SCAN is usually too narrow, so it needn't be nearer the real one than the gap without."], "structure": {"cell": {"a": 17.727, "b": 3.989, "c": 8.048, "beta": 101.63}, "sites": [["Cs", "4i", 0.3299, 0, 0.6867], ["K", "2a", 0, 0, 0], ["Tl", "2c", 0, 0, 0.5], ["Tl", "4i", 0.3445, 0, 0.176], ["F", "4i", 0.146, 0, 0.039], ["F", "4i", 0.1552, 0, 0.5702], ["F", "4i", 0.4913, 0, 0.2332]], "relaxed_in": "r²SCAN", "before_relaxation": {"source": "a calculated one from the Alexandria database", "space_group": "C2/m", "cell": {"a": 18.107, "b": 4.066, "c": 8.186, "beta": 101.58}, "sites": [["Cs", "4i", 0.3304, 0, 0.6837], ["K", "2a", 0, 0, 0], ["Tl", "2c", 0, 0, 0.5], ["Tl", "4i", 0.3471, 0, 0.1745], ["F", "4i", 0.1462, 0, 0.0444], ["F", "4i", 0.1562, 0, 0.5735], ["F", "4i", 0.4935, 0, 0.2359]]}}, "values": {"formation_energy_eV_per_atom": -2.346, "energy_above_hull_meV_per_atom": 38, "cohesive_energy_eV_per_atom": 3.49, "band_gap_eV": 3.87, "gap_is_direct": false, "least_direct_gap_eV": 3.88, "density_g_per_cm3": 6.15, "volume_Å3_per_atom": 23.23, "magnetic_order": "none", "formation_energy_with_spin_orbit_eV_per_atom": -2.301, "band_gap_with_spin_orbit_eV": 3.66, "least_direct_gap_with_spin_orbit_eV": 3.67, "dimensions_of_bonding": 3, "is_polar": false, "nearest_neighbours_Å": {"K–F": 2.54, "Tl–F": 2.55, "Cs–F": 2.92}, "neighbours": {"Cs": "6 F at 2.92 to 3.10 Å [CsF₆ octahedron, angles 82 to 102°]", "K": "6 F (2 at 2.54 and 4 at 2.76 Å) [KF₆ octahedron, angles 84 to 96°]", "Tl1": "6 F (2 at 2.69 and 4 at 2.91 Å) [TlF₆ octahedron, angles 86 to 94°]", "Tl2": "5 F (1 at 2.55, 2 at 2.67 and 2 at 2.85 Å) [TlF₅ square pyramid]", "F1": "1 K at 2.54 Å, 2 Tl at 2.67 Å and 2 Cs at 2.94 Å", "F2": "3 Tl (1 at 2.69 and 2 at 2.85 Å) and 3 Cs (2 at 2.92 and 1 at 3.05 Å)", "F3": "3 Tl (1 at 2.55 and 2 at 2.91 Å), 2 K at 2.76 Å and 1 Cs at 3.10 Å"}, "shortest_distances_of_other_pairs_Å": {"K–Tl": 3.89, "Cs–Tl": 3.89, "Tl–Tl": 3.93, "Cs–Cs": 3.99, "K–K": 3.99}, "lowest_mixture_of_other_formulas": [{"formula": "Cs3TlF4", "space_group": "R3m", "share_of_atoms": 0.444, "formation_energy_eV_per_atom": -2.619, "structure_is_by_analogy": true}, {"formula": "TlF", "space_group": "Pbcm", "share_of_atoms": 0.389, "formation_energy_eV_per_atom": -1.882, "structure_is_from": "the Materials Project"}, {"formula": "KF", "space_group": "Fm-3m", "share_of_atoms": 0.167, "formation_energy_eV_per_atom": -2.929, "structure_is_from": "the Materials Project"}], "energy_above_that_mixture_meV_per_atom": 38}, "notes_on_the_results": {"notes": ["Through its 6 F, Tl1 shares edges with 6 Tl. Through its 5 F, Tl2 shares edges with 4 Tl. That count leaves out Cs and K.", "No moments survive from a start with parallel spins.", "The band gap is indirect, from a point near k = (0.04, 0.43, −0.5) to the zone-boundary point k = (0.5, 0.5, −0.5). At their nearest, the two edges' k-points lie 0.19 Å⁻¹ apart. The least direct gap lies at the zone-boundary point k = (0.5, 0.5, −0.5). Here k is in the reciprocal axes of the conventional cell."]}, "run_times": {"relaxation_and_ground_state": ["The learned potential PET-MAD, first guess at the structure, which DFT may not use (12 atoms): 10 s on 4 vCPUs (Intel Xeon).", "Our DFT code, r²SCAN single point, 3 runs (12 atoms): from 6 s (25 k-points) to 34 s (160 k-points) on 4 vCPUs (Intel Xeon), summing to 59 s.", "Our DFT code, r²SCAN relaxation (12 atoms, 36 k-points, 5 steps): 17 s on 4 vCPUs (Intel Xeon).", "Our DFT code, r²SCAN single point with band energies (12 atoms, 36 k-points, bands at 62 k-points): 7 s on 16 vCPUs (Intel Xeon).", "Our DFT code, r²SCAN single point with band energies, 2 runs (12 atoms, 36 k-points): 13 s (bands at 30 k-points) and 13 s (bands at 15 k-points) on 4 vCPUs (Intel Xeon).", "Our DFT code, r²SCAN+SOC single point with band energies, 2 runs (12 atoms, 25 k-points): 10 s (bands at 10 k-points) and 17 s (with a search for the band edges over many further k-points) on 16 vCPUs (Intel Xeon).", "Together these used 17 vCPU-minutes."]}}